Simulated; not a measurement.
{"series": "Monolayers of SnS's type, with Si and X above, Si and Te below", "what_changes": "the element X", "about": "These values are gathered from the members' own records, and the series may have further members that aren't given here. A pair of members is compared in the methods that have both. The methods disagree on it if two put it in opposite orders, each by more than any stated margin, and it's otherwise too close to tell if one is within that margin. Signs are counted likewise. A percentage is null where the mean size is within the margin. Agreement between methods doesn't show that they're right.", "quantities": [{"quantity": "the barrier to uniform reversal with the lattice held, in meV per cell"}, {"quantity": "the energy with no polar shift over the polar form's, on that form's lattice, in meV per cell", "methods_and_checks": ["Plane-wave PAW DFT in VASP, for free-standing layers with static nuclei, each in its method's own structure. Any values in HSE06 or the RPA are instead single points on the r²SCAN+rVV10 structures. Each layer's type of structure is assumed, and it may never have been made in that form. The layer has two puckered planes, in a rectangular cell of 4 atoms. Its polar shift is the metals' along x (armchair), against the chalcogens that they face across the layer. The barrier is the top of the path over the polar form, with that form's lattice held. A free lattice could instead turn its polar axis by way of the form with the shift along the diagonal, which lies far lower. Polarisations, energies and gaps weren't checked against measurements. r²SCAN+rVV10's polar displacements are 21% off those measured in bulk crystals."], "members": [{"member": "SiTe", "note": "In r²SCAN+rVV10, r²SCAN, PBEsol and LDA another form lies lower. In r²SCAN+rVV10, r²SCAN, PBEsol and LDA its energies are single points with 20×20 k-points, which is finer than in most cases. Its own record lists a doubt.", "r²SCAN+rVV10": 144.65, "r²SCAN": 192.71, "PBEsol": 28.34, "HSE06": 197.15}, {"member": "Si₂STe (Si and S above, Si and Te below)", "note": "In r²SCAN+rVV10, r²SCAN, PBEsol and LDA another form lies lower. In PBEsol and LDA its energies are single points with 20×20 k-points, which is finer than in most cases. Its own record lists a doubt.", "r²SCAN+rVV10": 752.08, "r²SCAN": 1025.09, "PBEsol": 216.03, "HSE06": 804.3}, {"member": "Si₂SeTe (Si and Se above, Si and Te below)", "note": "In r²SCAN+rVV10, r²SCAN, PBEsol and LDA another form lies lower. In PBEsol and LDA its energies are single points with 20×20 k-points, which is finer than in most cases. In PBEsol with spin–orbit coupling and LDA a gap is under 0.15 eV, or closed. So small a gap is rough, since the k-mesh and the smearing can move it by a few hundredths of an eV or more. Its own record lists a doubt.", "r²SCAN+rVV10": 406.57, "r²SCAN": 837.11, "PBEsol": 72.49, "HSE06": 449.5}], "agreement": {"margin": 0.5, "all methods": {"on_each_member's_sign": {"agree": 3, "disagree": 0}, "on_each_pair's_order": {"agree": 3, "disagree": 0}}, "r²SCAN against r²SCAN+rVV10": {"on_each_member's_sign": {"agree": 3, "disagree": 0}, "on_each_pair's_order": {"agree": 3, "disagree": 0}, "mean_difference": 251.0, "mean_absolute_difference_as_percent_of_the_mean_size": 57.7, "mean_absolute_difference_in_changes_between_members_as_percent_of_their_mean_size": 63.0}, "PBEsol against r²SCAN+rVV10": {"on_each_member's_sign": {"agree": 3, "disagree": 0}, "on_each_pair's_order": {"agree": 3, "disagree": 0}, "mean_difference": -329.0, "mean_absolute_difference_as_percent_of_the_mean_size": 75.7, "mean_absolute_difference_in_changes_between_members_as_percent_of_their_mean_size": 69.1}, "HSE06 against r²SCAN+rVV10": {"on_each_member's_sign": {"agree": 3, "disagree": 0}, "on_each_pair's_order": {"agree": 3, "disagree": 0}, "mean_difference": 49.2, "mean_absolute_difference_as_percent_of_the_mean_size": 11.3, "mean_absolute_difference_in_changes_between_members_as_percent_of_their_mean_size": 1.6}}}, {"quantity": "the polar shift along x, in Å", "methods_and_checks": ["Plane-wave PAW DFT in VASP, for free-standing layers with static nuclei, each in its method's own structure. Any values in HSE06 or the RPA are instead single points on the r²SCAN+rVV10 structures. Each layer's type of structure is assumed, and it may never have been made in that form. The layer has two puckered planes, in a rectangular cell of 4 atoms. Its polar shift is the metals' along x (armchair), against the chalcogens that they face across the layer. The barrier is the top of the path over the polar form, with that form's lattice held. A free lattice could instead turn its polar axis by way of the form with the shift along the diagonal, which lies far lower. Polarisations, energies and gaps weren't checked against measurements. r²SCAN+rVV10's polar displacements are 21% off those measured in bulk crystals."], "members": [{"member": "SiTe", "note": "In r²SCAN+rVV10, r²SCAN, PBEsol and LDA another form lies lower. In r²SCAN+rVV10, r²SCAN, PBEsol and LDA its energies are single points with 20×20 k-points, which is finer than in most cases. Its own record lists a doubt.", "r²SCAN+rVV10": 0.353, "r²SCAN": 0.389, "PBEsol": 0.225}, {"member": "Si₂STe (Si and S above, Si and Te below)", "note": "In r²SCAN+rVV10, r²SCAN, PBEsol and LDA another form lies lower. In PBEsol and LDA its energies are single points with 20×20 k-points, which is finer than in most cases. Its own record lists a doubt.", "r²SCAN+rVV10": 0.627, "r²SCAN": 0.728, "PBEsol": 0.39}, {"member": "Si₂SeTe (Si and Se above, Si and Te below)", "note": "In r²SCAN+rVV10, r²SCAN, PBEsol and LDA another form lies lower. In PBEsol and LDA its energies are single points with 20×20 k-points, which is finer than in most cases. In PBEsol with spin–orbit coupling and LDA a gap is under 0.15 eV, or closed. So small a gap is rough, since the k-mesh and the smearing can move it by a few hundredths of an eV or more. Its own record lists a doubt.", "r²SCAN+rVV10": 0.496, "r²SCAN": 0.662, "PBEsol": 0.285}], "agreement": {"margin": 0.01, "all methods": {"on_each_member's_sign": {"agree": 3, "disagree": 0}, "on_each_pair's_order": {"agree": 3, "disagree": 0}}, "r²SCAN against r²SCAN+rVV10": {"on_each_member's_sign": {"agree": 3, "disagree": 0}, "on_each_pair's_order": {"agree": 3, "disagree": 0}, "mean_difference": 0.101, "mean_absolute_difference_as_percent_of_the_mean_size": 20.5, "mean_absolute_difference_in_changes_between_members_as_percent_of_their_mean_size": 47.4}, "PBEsol against r²SCAN+rVV10": {"on_each_member's_sign": {"agree": 3, "disagree": 0}, "on_each_pair's_order": {"agree": 3, "disagree": 0}, "mean_difference": -0.192, "mean_absolute_difference_as_percent_of_the_mean_size": 39.0, "mean_absolute_difference_in_changes_between_members_as_percent_of_their_mean_size": 39.8}}}, {"quantity": "the gap, in eV", "methods_and_checks": ["Plane-wave PAW DFT in VASP, for free-standing layers with static nuclei, each in its method's own structure. Any values in HSE06 or the RPA are instead single points on the r²SCAN+rVV10 structures. Each layer's type of structure is assumed, and it may never have been made in that form. The layer has two puckered planes, in a rectangular cell of 4 atoms. Its polar shift is the metals' along x (armchair), against the chalcogens that they face across the layer. The barrier is the top of the path over the polar form, with that form's lattice held. A free lattice could instead turn its polar axis by way of the form with the shift along the diagonal, which lies far lower. Polarisations, energies and gaps weren't checked against measurements. r²SCAN+rVV10's polar displacements are 21% off those measured in bulk crystals."], "members": [{"member": "SiTe", "note": "In r²SCAN+rVV10, r²SCAN, PBEsol and LDA another form lies lower. In r²SCAN+rVV10, r²SCAN, PBEsol and LDA its energies are single points with 20×20 k-points, which is finer than in most cases. Its own record lists a doubt.", "r²SCAN+rVV10": 0.399, "r²SCAN": 0.476, "PBEsol": 0.185, "PBEsol with spin–orbit coupling": 0.155, "HSE06": 0.633}, {"member": "Si₂STe (Si and S above, Si and Te below)", "note": "In r²SCAN+rVV10, r²SCAN, PBEsol and LDA another form lies lower. In PBEsol and LDA its energies are single points with 20×20 k-points, which is finer than in most cases. Its own record lists a doubt.", "r²SCAN+rVV10": 0.986, "r²SCAN": 1.299, "PBEsol": 0.43, "PBEsol with spin–orbit coupling": 0.396, "HSE06": 1.268}, {"member": "Si₂SeTe (Si and Se above, Si and Te below)", "note": "In r²SCAN+rVV10, r²SCAN, PBEsol and LDA another form lies lower. In PBEsol and LDA its energies are single points with 20×20 k-points, which is finer than in most cases. In PBEsol with spin–orbit coupling and LDA a gap is under 0.15 eV, or closed. So small a gap is rough, since the k-mesh and the smearing can move it by a few hundredths of an eV or more. Its own record lists a doubt.", "r²SCAN+rVV10": 0.679, "r²SCAN": 1.107, "PBEsol": 0.167, "PBEsol with spin–orbit coupling": 0.143, "HSE06": 0.953}], "agreement": {"margin": 0.02, "all methods": {"on_each_member's_sign": {"agree": 3, "disagree": 0}, "on_each_pair's_order": {"agree": 2, "disagree": 1}}, "r²SCAN against r²SCAN+rVV10": {"on_each_member's_sign": {"agree": 3, "disagree": 0}, "on_each_pair's_order": {"agree": 3, "disagree": 0}, "mean_difference": 0.273, "mean_absolute_difference_as_percent_of_the_mean_size": 39.6, "mean_absolute_difference_in_changes_between_members_as_percent_of_their_mean_size": 59.8}, "PBEsol against r²SCAN+rVV10": {"on_each_member's_sign": {"agree": 3, "disagree": 0}, "on_each_pair's_order": {"agree": 2, "disagree": 0, "too_close_to_tell": 1}, "mean_difference": -0.427, "mean_absolute_difference_as_percent_of_the_mean_size": 62.1, "mean_absolute_difference_in_changes_between_members_as_percent_of_their_mean_size": 58.3}, "PBEsol with spin–orbit coupling against r²SCAN+rVV10": {"on_each_member's_sign": {"agree": 3, "disagree": 0}, "on_each_pair's_order": {"agree": 2, "disagree": 0, "too_close_to_tell": 1}, "mean_difference": -0.457, "mean_absolute_difference_as_percent_of_the_mean_size": 66.4, "mean_absolute_difference_in_changes_between_members_as_percent_of_their_mean_size": 58.9}, "HSE06 against r²SCAN+rVV10": {"on_each_member's_sign": {"agree": 3, "disagree": 0}, "on_each_pair's_order": {"agree": 3, "disagree": 0}, "mean_difference": 0.263, "mean_absolute_difference_as_percent_of_the_mean_size": 38.3, "mean_absolute_difference_in_changes_between_members_as_percent_of_their_mean_size": 8.2}}}, {"quantity": "the size of the polarisation along x, in pC/m", "methods_and_checks": ["Plane-wave PAW DFT in VASP, for free-standing layers with static nuclei, each in its method's own structure. Any values in HSE06 or the RPA are instead single points on the r²SCAN+rVV10 structures. Each layer's type of structure is assumed, and it may never have been made in that form. The layer has two puckered planes, in a rectangular cell of 4 atoms. Its polar shift is the metals' along x (armchair), against the chalcogens that they face across the layer. The barrier is the top of the path over the polar form, with that form's lattice held. A free lattice could instead turn its polar axis by way of the form with the shift along the diagonal, which lies far lower. Polarisations, energies and gaps weren't checked against measurements. r²SCAN+rVV10's polar displacements are 21% off those measured in bulk crystals."], "members": [{"member": "Si₂STe (Si and S above, Si and Te below)", "note": "In r²SCAN+rVV10, r²SCAN, PBEsol and LDA another form lies lower. In PBEsol and LDA its energies are single points with 20×20 k-points, which is finer than in most cases. Its own record lists a doubt.", "r²SCAN": 576.0}, {"member": "Si₂SeTe (Si and Se above, Si and Te below)", "note": "In r²SCAN+rVV10, r²SCAN, PBEsol and LDA another form lies lower. In PBEsol and LDA its energies are single points with 20×20 k-points, which is finer than in most cases. In PBEsol with spin–orbit coupling and LDA a gap is under 0.15 eV, or closed. So small a gap is rough, since the k-mesh and the smearing can move it by a few hundredths of an eV or more. Its own record lists a doubt.", "r²SCAN": 562.0, "PBEsol": 391.0}]}]}